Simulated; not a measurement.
{"formula": "K5Pb2S5", "space_group": "C2/m", "property": "relaxed structure and formation energy", "method": {"name": "r²SCAN+rVV10", "program": "dft"}, "notes": ["A learned potential took the relaxation's first steps, and DFT finished it. No distortion of lower symmetry was looked for, except any that an order of spins or orbitals brings, so the crystal may be unstable against one.", "The values with spin–orbit coupling rest on a further run, with no atom moved. All the others leave it out. In our tests on four compounds of Pb, formation energies lay 0.12 eV per atom below measured enthalpies on average without the coupling, and 0.03 below with it.", "The hull is built from a list of measured and predicted phases of these elements, in the same method. Most of those were relaxed by a learned potential and then loosely by DFT, which in a few left the potential's cell as it was.", "Without spin–orbit coupling, which lowers free atoms of Tl, Pb, Bi and Po, the cohesive energy is too high.", "The states at the Fermi level are averaged over about 0.1 eV.", "A label such as K1 counts that element's sites, in the structure's order.", "The formation energy is relative to bcc K, fcc Pb and orthorhombic S₈.", "Our list of phases has no other structure of this formula, so none was compared."], "structure": {"cell": {"a": 14.289, "b": 4.493, "c": 12.159, "beta": 109.96}, "sites": [["K", "2a", 0, 0, 0], ["K", "4i", 0.1619, 0, 0.5593], ["K", "4i", 0.245, 0, 0.8595], ["Pb", "4i", 0.4503, 0, 0.703], ["S", "2d", 0, 0.5, 0.5], ["S", "4i", 0.1644, 0, 0.289], ["S", "4i", 0.3969, 0, 0.1095]], "relaxed_in": "r²SCAN+rVV10", "before_relaxation": {"source": "a calculated one from the Alexandria database", "space_group": "C2/m", "cell": {"a": 14.514, "b": 4.534, "c": 12.435, "beta": 109.15}, "sites": [["K", "2a", 0, 0, 0], ["K", "4i", 0.1598, 0, 0.5575], ["K", "4i", 0.246, 0, 0.8623], ["Pb", "4i", 0.4542, 0, 0.7045], ["S", "2d", 0, 0.5, 0.5], ["S", "4i", 0.1612, 0, 0.2913], ["S", "4i", 0.3964, 0, 0.1092]]}}, "values": {"formation_energy_eV_per_atom": -1.044, "energy_above_hull_meV_per_atom": 45, "cohesive_energy_eV_per_atom": 3.23, "band_gap_eV": 0.0, "states_at_fermi_level_per_eV_per_atom": 0.19, "unenhanced_sommerfeld_coefficient_mJ_per_K2_per_mol_of_atoms": 0.45, "density_g_per_cm3": 3.49, "volume_Å3_per_atom": 30.57, "magnetic_order": "none", "formation_energy_with_spin_orbit_eV_per_atom": -1.016, "band_gap_with_spin_orbit_eV": 0.0, "states_at_fermi_level_with_spin_orbit_per_eV_per_atom": 0.19, "dimensions_of_bonding": 3, "is_polar": false, "nearest_neighbours_Å": {"Pb–S": 2.56, "K–S": 3.07}, "neighbours": {"K1": "6 S (4 at 3.21 and 2 at 3.50 Å) [KS₆ octahedron, angles 80 to 100°]", "K2": "5 S (2 at 3.13, 1 at 3.30 and 2 at 3.39 Å) [KS₅ square pyramid]", "K3": "5 S (1 at 3.07, 2 at 3.13 and 2 at 3.40 Å) [KS₅ square pyramid]", "Pb": "4 S (1 at 2.56, 1 at 2.79 and 2 at 2.80 Å) [PbS₄ tetrahedron, angles 107 to 113°]", "S1": "2 Pb at 2.79 Å (180° apart) and 4 K at 3.13 Å", "S2": "2 Pb at 2.80 Å (107° apart) and 6 K at 3.30 to 3.50 Å", "S3": "1 Pb at 2.56 Å and 5 K (1 at 3.07, 2 at 3.13 and 2 at 3.21 Å)"}, "shortest_distances_of_other_pairs_Å": {"K–K": 3.43, "K–Pb": 3.78}, "lowest_mixture_of_other_formulas": [{"formula": "K4PbS3", "space_group": "Pbca", "share_of_atoms": 0.444, "formation_energy_eV_per_atom": -1.161, "structure_is_by_analogy": true}, {"formula": "K2Pb2S3", "space_group": "Fdd2", "share_of_atoms": 0.389, "formation_energy_eV_per_atom": -0.993, "structure_is_from": "our own calculations"}, {"formula": "K2S2", "space_group": "P-62m", "share_of_atoms": 0.167, "formation_energy_eV_per_atom": -1.119, "structure_is_from": "the Materials Project"}], "energy_above_that_mixture_meV_per_atom": 45}, "notes_on_the_results": {"notes": ["Through its 4 S, Pb shares corners with 3 Pb (Pb–S–Pb 107 to 180°). That count leaves out K.", "The relaxed crystal is itself among the listed phases, one from Alexandria.", "No moments survive from a start with parallel spins."], "on_the_method": {"known_error": "On compounds with a large volume per atom in our tests, it missed measured formation enthalpies by 0.06 eV per atom and volumes by 1.7% on average. Its competing phases and elements may have used any of our builds. Put on one zero, their energies agreed within 0.13 meV per atom in nine of ten, but about one magnetic run in fifty ended in another state."}}, "run_times": {"relaxation_and_ground_state": ["The learned potential PET-MAD, first guess at the structure, which DFT may not use (12 atoms): 12 s on 4 vCPUs (AMD EPYC).", "r²SCAN+rVV10 single point (12 atoms, 36 k-points, spin-polarised): 46 s on 4 vCPUs (Intel Xeon).", "r²SCAN+rVV10 single point, 3 runs (12 atoms): from 11 s (120 k-points, spin-polarised, light settings) to 15 s (288 k-points) on 16 vCPUs (Intel Xeon), summing to 40 s.", "r²SCAN+rVV10 relaxation (12 atoms, 120 k-points, 7 steps): 19 s on 16 vCPUs (AMD EPYC).", "r²SCAN+rVV10 single point with band energies (12 atoms, 144 k-points, bands at 218 k-points): 19 s on 16 vCPUs (Intel Xeon).", "r²SCAN+rVV10 single point with density of states (12 atoms, 54 k-points, 432-point k-mesh for the density of states): 9 s on 16 vCPUs (AMD EPYC).", "r²SCAN+rVV10+SOC single point with density of states (12 atoms, 54 k-points, 432-point k-mesh for the density of states): 56 s on 16 vCPUs (Intel Xeon).", "Together these used 42 vCPU-minutes."]}}